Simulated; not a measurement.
{"material": "Cr₃Ga on GaN(0001)", "family": "contacts to nitride semiconductors", "design": {"semiconductor": "GaN", "face": "(0001)", "contact": "Cr3Ga"}, "name": "Cr₃Ga on GaN(0001)", "semiconductor": "GaN", "semiconductor_face": "(0001)", "contact": "Cr3Ga", "contact_structure": "relaxed from COD 1524415", "contact_space_group": "Pm-3n", "spin": "none, so any magnetic order is left out", "terminating_element": null, "segregated_element": null, "method": "Periodic cells of alternating semiconductor and contact, each with two interfaces and its own orientation of the contact, which takes the strain. The learned potential PET-MAD chose each cell's endings and arrangement. Our DFT code then relaxed all but the semiconductor's middle in r²SCAN (PAW, 480 eV). A barrier joins r²SCAN's Fermi level to the bulk's HSE06 band edges through the electrostatic potential in that middle, with spin–orbit coupling in the valence edge. It is the named face's, and the interface energy is the mean of that face's and the opposite one's. The interface energy is against the bulk semiconductor and the strained contact, whose strain energy is the learned potential's, at the chemical potentials given, which are in the middle of any range that is left free, and against the pure element for any added atoms. That with no reservoir has each cell at the potentials that favour it least, of those that the two crystals allow. A relaxation has settled once its forces are under 0.12 eV/Å and the next step promises under 0.03 eV, or once they are under 0.35 eV/Å and two steps have gained under 0.03 eV.", "check_against_measurements": {"summary": "This method failed its comparison with measurements on such contacts. Against published electron barriers of 13 contacts on GaN and AlN, it was 1.16 eV off (root mean square), though studies of n-type and p-type layers differ by more than that among themselves. Within one study, the difference between two contacts was 1.00 eV off, which is worse than the 0.42 eV of predicting none. AlGaN₂, BN, most compounds and interface energies are unchecked. That comparison came before the search was made to favour stoichiometric faces, and a rerun of most of its cases was still worse than predicting none. The calculated gaps of GaN and AlN are 3.15 and 5.61 eV, against a measured 3.43 (Liu et al., MRS Proceedings) and 6.02 (Physical Review B 82, 075208, 2010). So these values are this method's, and aren't known to be a real contact's.", "properties": {}}, "notes": ["with one cell, the barrier is that of the arrangement found, and another search could give a different one", "on this polar face the barrier is rough, as the potential's slope in the semiconductor's middle is followed in a straight line to the face", "every interface is clean and at 0 K; the search lets the outer 3 to 4 Å of each crystal mix, which for a reactive metal can take up most or all of the contact, as that may be only 11 Å thick", "the search is short and can miss the lowest arrangement, and the barriers have no image lowering or band bending", "the k-mesh is shifted to leave out the zone's centre, so states at a band's very edge aren't sampled; a negative barrier means that the Fermi level lies in the band, and its size is rough", "VASP supplied the band edges' small steps from the k-mesh to the true extrema, and the spin–orbit shift", "in choosing the cells, any more or less N than a stoichiometric face has was priced at whichever end of the semiconductor's range of chemical potentials favours it least", "the search could add or remove outer atoms, so the element that meets the contact needn't be the one that usually ends this face"], "electron_barrier_eV": 0.66, "hole_barrier_eV": 2.49, "hse06_band_gap_eV": 3.15, "interface_energy_J_per_m2": 2.21, "interface_energy_with_no_reservoir_J_per_m2": 2.24, "values_are": "means over the cells", "cells_without_a_result": 0, "barrier_standard_error_eV": 0.27, "barrier_standard_error_is": "from the 0.27 eV by which such a contact's cells usually scatter", "chemical_potentials_against_the_elements_eV": {"Ga": -0.1, "N": -1.2, "Cr": -0.03}, "cells": [{"contact_face": "(111)", "contact_strains_percent": [-1.0, -1.0], "area_angstrom2": 35.2, "formula": "Cr31Ga43N34", "electron_barrier_eV": 0.66, "hole_barrier_eV": 2.49, "interface_energy_J_per_m2": 2.21, "rough_electron_barrier_at_the_opposite_face_eV": 1.03, "k_mesh": [6, 6, 1], "largest_force_eV_per_angstrom": 0.111, "relaxation_settled": true, "thickest_mixed_layer_angstrom": 0.0, "contact_atoms": 42, "contact_atoms_over_3.6_angstrom_from_the_semiconductors": 28, "structure_from_the_learned_potential": {"lattice_angstrom": [[6.377, 0.0, 0.0], [-3.188, 5.523, 0.0], [2.355, -2.056, 35.696]], "species": ["Ga", "Cr", "Cr", "Cr", "Ga", "Cr", "Cr", "Cr", "Ga", "N", "N", "N", "N", "Ga", "Ga", "Ga", "Ga", "N", "N", "N", "N", "Ga", "Ga", "Ga", "Ga", "N", "N", "N", "N", "Ga", "Ga", "Ga", "Ga", "N", "N", "N", "N", "Ga", "Ga", "Ga", "Ga", "N", "N", "N", "N", "Ga", "Ga", "Ga", "Ga", "N", "N", "N", "N", "Ga", "Ga", "Ga", "Ga", "N", "N", "N", "N", "Ga", "Ga", "Ga", "Ga", "Ga", "N", "N", "Ga", "N", "N", "Ga", "Ga", "Ga", "Cr", "N", "N", "Cr", "Cr", "Cr", "Ga", "Cr", "Cr", "Cr", "Ga", "Cr", "Cr", "Cr", "Ga", "Cr", "Cr", "Cr", "Ga", "Cr", "Cr", "Cr", "Ga", "Cr", "Cr", "Cr", "Ga", "Cr", "Cr", "Cr", "Ga", "Cr", "Cr", "Cr"], "cartesian_positions_angstrom": [[3.187, 3.679, -14.836], [-0.857, 4.153, -14.166], [1.618, 5.463, -14.161], [2.423, 1.427, -14.155], [-0.007, 1.846, -13.531], [3.437, 5.032, -12.625], [1.922, 3.195, -12.616], [4.226, 2.827, -12.611], [3.193, -0.002, -12.336], [-3.144, 5.495, -10.756], [4.742, 2.744, -10.748], [1.604, 2.807, -10.749], [0.006, 5.522, -10.474], [0.003, 1.842, -10.178], [1.64, 4.616, -10.011], [-1.597, 4.563, -10.008], [3.162, 1.866, -10.007], [0.002, 1.842, -8.177], [1.613, 4.604, -8.083], [-1.598, 4.59, -8.082], [3.183, 1.854, -8.081], [0.003, 5.523, -7.458], [1.58, 2.761, -7.454], [-1.582, 2.75, -7.454], [0.009, 0.017, -7.454], [0.003, 0.007, -5.511], [4.788, 2.757, -5.511], [0.002, 5.523, -5.514], [1.589, 2.76, -5.512], [1.596, 4.604, -4.866], [3.188, 1.841, -4.867], [-1.592, 4.602, -4.866], [0.002, 1.842, -4.856], [1.594, 4.602, -2.917], [3.188, 1.841, -2.917], [-1.594, 4.602, -2.917], [0.0, 1.841, -2.917], [0.0, 0.0, -2.277], [4.783, 2.761, -2.277], [0.0, 5.522, -2.277], [1.594, 2.761, -2.277], [0.0, 0.0, -0.32], [4.783, 2.761, -0.32], [0.0, 5.522, -0.32], [1.594, 2.761, -0.32], [1.594, 4.602, 0.32], [3.188, 1.841, 0.32], [-1.594, 4.602, 0.32], [0.0, 1.841, 0.32], [1.594, 4.602, 2.277], [3.188, 1.841, 2.277], [-1.594, 4.602, 2.277], [0.0, 1.841, 2.277], [0.0, 0.0, 2.917], [4.783, 2.761, 2.917], [0.0, 5.522, 2.917], [1.594, 2.761, 2.917], [0.006, -0.001, 4.899], [4.784, 2.772, 4.873], [0.006, 5.51, 4.889], [1.572, 2.76, 4.88], [1.609, 4.594, 5.506], [3.185, 1.849, 5.447], [-1.59, 4.599, 5.522], [-0.022, 1.84, 5.52], [0.059, 5.543, 8.042], [-0.065, 1.837, 7.503], [1.632, 4.583, 7.51], [-1.644, 2.756, 8.223], [3.173, 1.862, 7.36], [-1.578, 4.597, 7.545], [1.535, 2.736, 8.094], [6.393, 0.008, 8.153], [2.997, 1.778, 9.874], [-1.07, 5.1, 10.341], [0.273, 0.17, 10.193], [-0.042, 3.566, 10.363], [0.721, 1.929, 10.808], [4.886, 0.37, 10.947], [4.742, 2.805, 11.05], [2.409, 3.496, 11.72], [-2.4, 5.342, 12.181], [3.148, 1.08, 12.33], [-0.049, 3.976, 12.318], [-0.794, 1.62, 13.025], [3.968, 3.466, 13.635], [1.578, 2.08, 13.621], [1.544, 4.858, 13.644], [-0.867, 5.306, 14.31], [6.324, 0.24, 14.971], [-0.03, 3.018, 14.968], [3.937, 1.619, 14.953], [2.359, 3.461, 15.617], [0.753, 5.303, 16.278], [-1.626, 3.931, 16.283], [1.552, 1.158, 16.285], [5.536, 1.628, 16.934], [3.147, 2.086, 17.606], [3.145, 4.847, 17.604], [0.76, 3.465, 17.604], [-0.837, 5.307, 18.276], [0.758, 1.633, 18.906], [4.75, 0.24, 18.906], [4.739, 3.001, 18.91], [2.353, 3.468, 19.58], [-0.009, 3.929, 20.251], [3.132, 1.191, 20.253], [-2.443, 5.278, 20.255]]}, "structure_relaxed_in_r2scan": {"lattice_angstrom": [[6.377, 0.0, 0.0], [-3.188, 5.523, 0.0], [2.358, -2.037, 35.795]], "species": ["Ga", "Cr", "Cr", "Cr", "Ga", "Cr", "Cr", "Cr", "Ga", "N", "N", "N", "N", "Ga", "Ga", "Ga", "Ga", "N", "N", "N", "N", "Ga", "Ga", "Ga", "Ga", "N", "N", "N", "N", "Ga", "Ga", "Ga", "Ga", "N", "N", "N", "N", "Ga", "Ga", "Ga", "Ga", "N", "N", "N", "N", "Ga", "Ga", "Ga", "Ga", "N", "N", "N", "N", "Ga", "Ga", "Ga", "Ga", "N", "N", "N", "N", "Ga", "Ga", "Ga", "Ga", "Ga", "N", "N", "Ga", "N", "N", "Ga", "Ga", "Ga", "Cr", "N", "N", "Cr", "Cr", "Cr", "Ga", "Cr", "Cr", "Cr", "Ga", "Cr", "Cr", "Cr", "Ga", "Cr", "Cr", "Cr", "Ga", "Cr", "Cr", "Cr", "Ga", "Cr", "Cr", "Cr", "Ga", "Cr", "Cr", "Cr", "Ga", "Cr", "Cr", "Cr"], "cartesian_positions_angstrom": [[3.199, 3.693, -14.865], [-0.897, 4.21, -14.203], [1.652, 5.464, -14.175], [2.449, 1.43, -14.221], [0.006, 1.899, -13.537], [3.388, 5.082, -12.666], [2.032, 3.196, -12.623], [4.174, 2.754, -12.656], [3.188, -0.002, -12.371], [-3.148, 5.503, -10.766], [4.718, 2.724, -10.762], [1.612, 2.817, -10.747], [-0.006, 5.514, -10.493], [-0.003, 1.851, -10.186], [1.635, 4.625, -10.018], [-1.609, 4.547, -10.033], [3.148, 1.857, -10.004], [0.001, 1.842, -8.168], [1.609, 4.604, -8.074], [-1.602, 4.585, -8.082], [3.179, 1.846, -8.064], [-0.003, 5.516, -7.465], [1.579, 2.76, -7.459], [-1.586, 2.747, -7.46], [0.008, 0.014, -7.462], [0.0, 0.007, -5.508], [4.784, 2.757, -5.506], [-0.004, 5.521, -5.508], [1.585, 2.762, -5.505], [1.592, 4.605, -4.874], [3.184, 1.84, -4.875], [-1.596, 4.601, -4.873], [-0.003, 1.842, -4.864], [1.594, 4.602, -2.917], [3.188, 1.841, -2.917], [-1.594, 4.602, -2.917], [0.0, 1.841, -2.917], [0.0, 0.0, -2.277], [4.783, 2.761, -2.277], [0.0, 5.522, -2.277], [1.594, 2.761, -2.277], [0.0, 0.0, -0.32], [4.783, 2.761, -0.32], [0.0, 5.522, -0.32], [1.594, 2.761, -0.32], [1.594, 4.602, 0.32], [3.188, 1.841, 0.32], [-1.594, 4.602, 0.32], [0.0, 1.841, 0.32], [1.594, 4.602, 2.277], [3.188, 1.841, 2.277], [-1.594, 4.602, 2.277], [0.0, 1.841, 2.277], [0.0, 0.0, 2.917], [4.783, 2.761, 2.917], [0.0, 5.522, 2.917], [1.594, 2.761, 2.917], [-0.004, -0.008, 4.886], [4.778, 2.758, 4.862], [-0.0, 5.499, 4.873], [1.565, 2.757, 4.87], [1.599, 4.589, 5.525], [3.173, 1.835, 5.448], [-1.599, 4.588, 5.517], [-0.025, 1.83, 5.525], [0.027, 5.52, 8.087], [-0.06, 1.817, 7.501], [1.621, 4.576, 7.514], [-1.653, 2.741, 8.176], [3.156, 1.829, 7.351], [-1.595, 4.573, 7.493], [1.533, 2.729, 8.118], [6.402, -0.015, 8.173], [3.054, 1.853, 9.886], [-0.978, 5.18, 10.445], [0.365, 0.202, 10.196], [-0.048, 3.606, 10.403], [0.738, 1.991, 10.82], [5.0, 0.448, 11.003], [4.76, 2.836, 11.162], [2.421, 3.543, 11.75], [-2.389, 5.383, 12.25], [3.198, 1.148, 12.357], [-0.014, 3.99, 12.374], [-0.757, 1.655, 13.09], [4.001, 3.502, 13.661], [1.618, 2.127, 13.651], [1.591, 4.891, 13.691], [-0.828, 5.346, 14.343], [6.371, 0.289, 15.025], [-0.007, 3.062, 15.022], [3.98, 1.656, 15.012], [2.393, 3.501, 15.662], [0.775, 5.332, 16.337], [-1.584, 3.966, 16.342], [1.59, 1.187, 16.351], [5.571, 1.656, 16.994], [3.179, 2.125, 17.658], [3.183, 4.875, 17.667], [0.792, 3.518, 17.658], [-0.809, 5.345, 18.361], [0.774, 1.668, 18.974], [4.775, 0.267, 18.97], [4.752, 3.025, 18.968], [2.38, 3.49, 19.643], [-0.004, 3.953, 20.336], [3.168, 1.224, 20.352], [-2.433, 5.337, 20.323]]}}], "run_times": ["structure search with the learned potential PET-MAD (108 atoms): 703 s on 16 vCPUs (AMD EPYC).", "r²SCAN relaxation in our DFT code (108 atoms): 290 s on 16 vCPUs (AMD EPYC).", "r²SCAN single point in our DFT code (108 atoms): 546 s on 16 vCPUs (AMD EPYC)."]}